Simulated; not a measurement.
{"formula": "SrPt2CuAl", "space_group": "I-4m2", "property": "electric field gradients and quadrupole couplings", "method": {"name": "r²SCAN", "program": "dft", "known_error": "These runs use's own PAW data, which differ from the ground state's."}, "notes": ["The gradients are for atoms at rest. Vzz is the tensor's principal value of largest size. A coupling is the size of eQVzz/h, for the isotope's tabulated quadrupole moment Q (Stone, IAEA, INDC(NDS)-0833, 2021).", "Spin–orbit coupling is left out, which can move the gradients at and beside Pt. In our tests it moved some heavy elements' by next to nothing, and Bi's in Bi₂Se₃ by over half.", "We haven't compared a gradient at Pt with measurement, so the known error doesn't cover it."], "caution": "Some of these results are doubtful; see the notes after them.", "values": {"sites": {"Sr": {"Vzz_1e21_V_per_m2": 5.37, "asymmetry": 0.0, "isotope": "87Sr", "quadrupole_coupling_size_MHz": 39.6, "highest_NQR_line_MHz": 6.61}, "Pt": {"Vzz_1e21_V_per_m2": -17.5, "asymmetry": 0.43, "Vzz_axis": "along c (towards a neighbouring Pt)"}, "Cu": {"Vzz_1e21_V_per_m2": -0.88, "asymmetry": 0.0, "isotope": "63Cu", "quadrupole_coupling_size_MHz": 4.66, "highest_NQR_line_MHz": 2.33}, "Al": {"Vzz_1e21_V_per_m2": -0.23, "asymmetry": 0.0, "isotope": "27Al", "quadrupole_coupling_size_MHz": 0.813, "highest_NQR_line_MHz": 0.244}}}, "structure": {"cell": {"a": 4.135, "c": 11.219}, "sites": [["Sr", "2a", 0, 0, 0], ["Pt", "4e", 0, 0, 0.3805], ["Cu", "2c", 0, 0.5, 0.25], ["Al", "2d", 0, 0.5, 0.75]], "relaxed_in": "r²SCAN", "starting_structure": "a calculated one from the Alexandria database"}, "ground_state": {"method": "r²SCAN", "program": "dft", "energy_above_hull_meV_per_atom": 94, "magnetic_order": "none"}, "notes_on_the_results": {"notes": ["By Löwdin's projections in the DFT code, Pt's d orbitals hold 9.15 electrons, and dxy + dx²−y² − (dxz + dyz)/2 − dz² is +0.07, with z along the axis of Vzz. These counts move charge from anions to cations, so they compare only between sites with like neighbours, and to about 0.03 electron. A positive imbalance makes Vzz more positive, but uneven p orbitals, which aren't counted, often outweigh it.", "The gradient at Pt is what is left of large parts that cancel.", "At Sr, Cu and Al, a coarser mesh of k-points may change the gradient by up to a quarter, or by 0.04 × 10²¹ V/m² where it is small."]}, "run_times": {"this_property": ["r²SCAN single point with electric field gradients (5 atoms, 4,000 k-points): 35 s on 4 vCPUs (Intel Xeon).", "r²SCAN single point with electric field gradients on a coarser k-mesh as a check (5 atoms, 1,944 k-points): 56 s on 4 vCPUs (Intel Xeon).", "r²SCAN single point (5 atoms, 864 k-points): 16 s on 4 vCPUs (AMD EPYC).", "Together these used 7.1 vCPU-minutes."]}}